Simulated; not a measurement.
{"material": "amorphous La₂O₃", "defect": "Cl in place of O", "method": "These results are calculated by density functional theory, in the hybrid HSE06 unless a key names another functional. The film is modelled by 6 periodic cells, with no surface, which were chosen from 9 for a low energy and a wide gap. First the learned potential PET-MAD-S 1.6 quenched them from the melt at about 400 K/ps, with springs to keep hot anions from pairing. r²SCAN then aged each by keeping whichever of over 100 local disturbances lowered it, and r²SCAN+rVV10 relaxed it to zero stress. Plain r²SCAN then relaxed its atoms once more. Each site is a random O atom of a cell. The film only relaxes about the defect, and isn't melted or annealed with it, so an impurity that was there during growth may be bonded otherwise. Our plane-wave PAW DFT code relaxed each charge at fixed volume and spin, first in r²SCAN (500 eV) from distorted starts and from the neighbouring charges' structures, and then in HSE06 (450 eV) from the best of those, at Γ. Spin–orbit coupling and zero-point motion are left out. Charged cells have Kumagai and Oba's correction, and vertical levels that of Gake et al., both in our own code, with the film's dielectric constants from perturbation theory in r²SCAN, at Γ in one to three of its cells.", "known_error": "In our tests, mostly on vacancies, H and main-group guests in oxides and nitrides, a site's thermodynamic level in HSE06 moved by 0.05 eV in VASP at the same structures (root mean square), by 0.2 in a cell four times as large, and by 0.2 with 60% more starts, which moved a mean of six sites by 0.1. Most hardly moved, and a few by 1 eV or more. Those starts moved HSE06's vertical levels by 0.4 eV, and formation energies in both HSE06 and r²SCAN by 0.2, apart from two sites in Si₃N₄. Where we compared them, HSE06's gaps of such cells lay from about 1.5 eV under measured ones (SiO₂ and AlN) to about 1 over (Nb₂O₅), so whether a level near an edge is in a real film's gap isn't settled.", "check_against_measurements": "In HSE06, eleven vertical levels in amorphous oxides were 0.9 eV from measured absorption, photoemission and detrapping energies (root mean square), which misses our bar of 0.6, though an absorption also has the attraction that these leave out. The error in a change was 1.2 eV, against 2.1 for predicting none. HSE06's thermodynamic levels in two silicate glasses failed against redox potentials in melts: under 80% of pairs were in order, and changes were worse than predicting none. A melt compensates each charge and these cells don't, and the errors follow the defect's charge, by about 1 eV for each unit.", "definitions": "A level is the Fermi level at which two relaxed charges are equal in energy, whatever barrier lies between them. A vertical level keeps the atoms of its first charge, and has no attraction between electron and hole. Each method's edges are its own highest filled and lowest empty levels of the same cell with nothing added. They can be tail states, and they and the film's own traps can lie on the miscoordinated atoms that a fast quench leaves. U is the level at which a charge gains an electron less that at which it loses one. It is given only at sites where every carrier is on or beside the defect, so its mean needn't be the difference of the mean levels. A carrier counts as spread if under about half of it lies in a sphere of 15 atoms' volume. So small a cell can't hold a shallow, hydrogen-like state. A state with no unpaired electron is spin-restricted. Each method has its own state of each charge, which is the lowest that it found, except that one with a spread carrier has to be 0.7 eV lower to count, and one with a carrier trapped elsewhere 0.5 eV. Charges that weren't tried can be lower, as the film itself can trap further carriers. A bond is any contact within 0.45 Å of the covalent radii's sum that no third atom bridges at over 80°. Formation energies have the Fermi level at the method's own valence edge, and exchange atoms with Cl₂ molecules and O₂ molecules. They leave out what the glass itself gained, where undoing the defect shows a gain. An atom's spin or share is that in its Voronoi cell.", "charges_tried": ["+1", "0", "−1"], "site": "6 of 6", "caution": "Some of these results are doubtful; see the notes after them.", "place_angstrom": [0.88, 9.51, 6.49], "bonds_of_the_O_that_was_there_in_r2scan": "La at 2.34, La at 2.35, La at 2.40, La at 2.45 Å", "the_host_cells_atoms_by_number_of_bonds_in_r2scan": {"La": {"5": 3, "6": 23, "7": 14, "8": 2}, "O": {"3": 3, "4": 44, "5": 16}}, "structure_before_relaxing_made_from_the_r2scan_host": {"lattice_angstrom": [[11.763, 0.133, 0.508], [0.148, 12.619, -0.641], [0.507, -0.644, 12.442]], "positions_angstrom": {"La1": [4.9, 6.65, 0.11], "La2": [3.25, 6.05, 3.95], "La3": [11.26, 0.66, 9.32], "La4": [10.27, 8.8, 2.62], "La5": [2.39, 3.33, 6.77], "La6": [8.41, 4.09, 10.87], "La7": [2.24, -0.14, 11.68], "La8": [8.56, 5.63, 2.0], "La9": [11.44, 1.19, 5.77], "La10": [11.15, 10.33, 11.17], "La11": [7.39, 9.09, 0.15], "La12": [10.57, 4.49, 8.13], "La13": [5.77, 4.69, 7.75], "La14": [5.37, 11.52, 13.13], "La15": [9.02, 0.75, 11.76], "La16": [5.88, 3.0, 1.33], "La17": [10.83, 2.67, 1.48], "La18": [8.22, 11.24, 5.18], "La19": [4.63, 0.29, 8.05], "La20": [3.09, 0.0, 4.68], "La21": [10.42, 10.08, 7.62], "La22": [5.29, 2.91, 4.64], "La23": [7.67, 7.21, 9.2], "La24": [2.41, 2.78, 2.23], "La25": [2.46, 9.59, 0.31], "La26": [1.73, 9.49, 4.25], "La27": [8.2, 12.56, 1.99], "La28": [4.46, 2.84, 10.71], "La29": [0.79, 7.15, 7.1], "La30": [11.17, 6.83, 11.3], "La31": [8.42, 7.64, 5.76], "La32": [1.03, 3.37, 10.28], "La33": [7.15, 10.84, 9.11], "La34": [8.69, 2.94, 4.54], "La35": [11.38, 5.59, 4.7], "La36": [5.13, 8.79, 6.54], "La37": [3.19, 6.36, 9.71], "La38": [1.31, 6.09, 0.81], "La39": [11.7, 11.97, 2.15], "La40": [7.97, 1.79, 7.76], "La41": [2.54, 10.24, 7.99], "La42": [5.28, 9.07, 2.79], "O43": [1.47, 4.91, 2.9], "O44": [10.33, 1.34, 3.71], "O45": [7.55, 0.8, 4.77], "O46": [3.27, 7.17, 1.8], "O47": [4.41, 1.22, 3.04], "O48": [1.11, 7.24, 4.57], "O49": [9.79, 9.48, 5.41], "O50": [9.73, 9.42, 0.28], "O51": [0.74, 4.85, 6.16], "O52": [6.69, 0.79, 0.65], "O53": [1.86, 7.25, 11.5], "O54": [3.02, 7.94, 7.86], "O55": [6.02, 2.31, 9.01], "O56": [9.95, 2.95, 6.5], "O57": [3.56, 10.74, 2.41], "O58": [0.97, 1.09, 1.41], "O59": [6.95, 3.37, 6.25], "O60": [11.13, 8.57, 9.47], "O61": [6.77, 7.31, 1.73], "O62": [8.06, 9.31, 7.71], "O63": [3.36, 11.28, 6.01], "O64": [6.32, 3.8, 12.03], "O65": [1.75, 2.03, 4.67], "O66": [10.68, 6.77, 1.2], "O67": [4.11, 1.57, 6.24], "O68": [8.5, 3.43, 0.53], "O69": [10.13, 4.22, 3.13], "O70": [8.18, 4.81, 8.68], "O71": [12.67, 11.51, 9.62], "O72": [6.72, 9.39, 4.86], "O73": [3.74, 2.07, 0.28], "O74": [3.93, 10.87, 11.56], "O75": [3.46, 4.86, 11.63], "O76": [0.66, 9.4, 2.09], "O77": [10.22, 12.44, 6.68], "O78": [3.91, 8.33, 4.59], "O79": [7.13, 3.88, 3.13], "O80": [4.99, 10.53, 8.24], "O81": [4.28, 4.15, 2.76], "O82": [9.38, 6.87, 3.82], "O83": [7.45, 9.13, 10.51], "O84": [1.0, 11.84, 3.81], "O85": [10.2, 6.61, 6.96], "O86": [9.74, 0.25, 0.97], "O87": [6.65, 10.83, 1.75], "O88": [8.63, 6.46, 11.32], "O89": [9.62, 11.54, 9.63], "O90": [4.85, 8.98, 0.29], "O91": [0.86, 3.81, 0.19], "O92": [3.5, 4.12, 8.79], "O93": [6.42, 6.92, 7.04], "O94": [0.72, 11.12, -0.45], "O95": [9.54, 11.03, 2.99], "O96": [9.22, 2.01, 9.71], "O97": [11.63, 1.48, 11.48], "O98": [3.16, 1.04, 9.76], "O99": [0.98, 5.73, 9.03], "O100": [10.74, 4.51, 10.67], "O101": [6.94, -0.33, 7.74], "O102": [5.66, 6.17, 9.94], "O103": [4.16, 4.63, 5.79], "O104": [12.28, 2.61, 8.56], "Cl105": [0.88, 9.51, 6.49]}}, "gap_in_hse06_ev": 4.62, "gap_in_r2scan_ev": 3.64, "levels": [{"charges": "+1/0", "above_valence_edge_in_hse06_ev": 3.57, "below_conduction_edge_in_hse06_ev": 1.05, "above_valence_edge_in_r2scan_ev": 2.79, "notes_on_hse06": ["Here a carrier lies mainly on the film's atoms beyond the defect's first neighbours at charge 0, in a trap that the film has anyway or that the defect made."]}, {"charges": "0/−1", "above_valence_edge_in_hse06_ev": 3.89, "below_conduction_edge_in_hse06_ev": 0.73, "above_valence_edge_in_r2scan_ev": 3.14, "notes_on_hse06": ["Here a carrier lies mainly on the film's atoms beyond the defect's first neighbours at charge 0 and −1, in a trap that the film has anyway or that the defect made."]}], "gained_by_the_glass_itself_in_hse06_ev": 1.97, "gained_by_the_glass_itself_in_r2scan_ev": 1.69, "states_in_hse06": [{"charge": "+1", "unpaired_electrons": 0, "lowest_of_the_charges_tried_at_fermi_levels": "below 3.57 eV", "correction_included_in_hse06_ev": 0.16, "bonds_of_the_added_Cl": "La at 2.83, La at 2.94, La at 3.01, La at 3.06 Å", "shortest_new_or_shortened_unbridged_contacts_between_the_films_cations": ["La31–La34 at 4.24 Å"], "unpaired_electrons_tried_in_either_method": [0], "starts": {"HSE06": 1, "r²SCAN": 10}, "largest_force_ev_per_angstrom": 0.031, "relaxed_positions_of_atoms_that_moved_over_0.15_angstrom": {"La1": [5.37, 6.71, -0.19], "La2": [4.75, 5.41, 4.21], "La3": [11.07, 0.66, 9.41], "La4": [10.53, 9.03, 3.59], "La5": [2.22, 3.12, 6.71], "La6": [8.87, 3.46, 11.28], "La7": [2.57, -0.31, 11.65], "La8": [8.59, 6.27, 1.95], "La9": [11.17, 1.42, 5.5], "La10": [11.59, 10.2, 10.96], "La11": [8.0, 9.46, 0.11], "La13": [5.56, 4.54, 7.76], "La14": [5.64, 11.49, 13.2], "La15": [8.51, -0.19, 11.65], "La16": [6.22, 3.14, 1.7], "La17": [10.89, 3.19, 1.44], "La18": [8.34, 11.36, 5.48], "La19": [4.6, 0.34, 8.21], "La20": [2.86, -0.89, 4.68], "La21": [9.65, 9.4, 8.37], "La22": [5.29, 1.92, 5.05], "La23": [7.98, 6.64, 9.57], "La24": [2.43, 2.12, 2.53], "La26": [2.45, 8.3, 3.6], "La27": [8.43, 12.77, 2.11], "La28": [4.71, 2.64, 10.98], "La29": [0.63, 7.26, 6.76], "La30": [11.29, 6.65, 11.62], "La31": [8.14, 7.54, 5.94], "La32": [1.24, 3.3, 10.19], "La33": [5.79, 9.55, 9.91], "La34": [8.51, 3.63, 4.37], "La35": [12.19, 5.1, 4.46], "La36": [4.92, 8.55, 6.5], "La37": [3.01, 6.22, 9.59], "La38": [1.73, 5.89, 0.81], "La39": [11.71, 12.1, 1.92], "La40": [7.95, 2.02, 7.81], "La41": [2.2, 10.16, 7.72], "La42": [6.03, 9.11, 3.07], "O43": [2.46, 6.01, 3.3], "O44": [10.13, 1.67, 3.42], "O45": [7.15, 1.9, 3.66], "O46": [3.54, 7.45, 0.93], "O47": [4.18, 0.5, 3.4], "O48": [0.29, 7.55, 4.47], "O49": [9.54, 9.48, 6.04], "O50": [9.31, 9.08, -1.83], "O51": [0.76, 5.07, 6.31], "O52": [6.82, 0.99, 1.08], "O54": [2.88, 7.8, 7.81], "O55": [5.78, 2.23, 8.92], "O56": [9.99, 3.34, 6.17], "O57": [3.92, 10.19, 2.38], "O58": [0.78, 1.22, 0.91], "O60": [11.99, 9.14, 8.76], "O61": [6.78, 7.75, 1.36], "O62": [7.36, 8.63, 8.27], "O63": [2.97, 9.72, 5.51], "O64": [6.56, 3.73, 12.08], "O65": [1.21, 2.81, 4.61], "O66": [9.89, 8.31, 1.23], "O67": [3.45, 0.88, 6.35], "O68": [8.56, 3.7, 1.11], "O69": [10.15, 5.0, 3.29], "O70": [8.36, 4.36, 8.96], "O71": [12.93, 11.75, 9.78], "O72": [6.68, 9.56, 5.3], "O73": [3.86, 1.63, 0.36], "O74": [4.26, 10.41, 11.57], "O75": [3.24, 4.34, 11.49], "O76": [0.9, 9.66, 2.2], "O77": [9.67, 13.07, 6.46], "O78": [4.6, 7.76, 4.32], "O79": [6.87, 5.02, 3.18], "O80": [4.48, 10.64, 8.19], "O81": [4.41, 3.37, 3.11], "O82": [8.54, 7.76, 3.77], "O83": [7.18, 10.76, 11.09], "O84": [1.33, 12.8, 2.98], "O85": [9.89, 6.89, 7.72], "O86": [9.48, -0.68, 0.8], "O87": [6.96, 10.91, 1.81], "O88": [8.99, 5.76, 11.58], "O89": [10.07, 11.34, 9.54], "O90": [6.31, 8.57, -1.24], "O91": [1.09, 3.93, 1.88], "O92": [3.23, 4.17, 8.62], "O93": [6.05, 6.46, 6.43], "O94": [0.94, 11.09, -0.45], "O95": [9.76, 11.32, 3.55], "O96": [8.81, 1.46, 9.97], "O97": [11.22, 2.07, 11.39], "O98": [3.1, 1.3, 9.98], "O99": [0.46, 5.36, 9.26], "O100": [11.97, 4.64, 12.6], "O101": [6.49, 0.34, 6.75], "O102": [5.41, 6.04, 9.75], "O103": [4.22, 3.93, 5.94], "O104": [12.03, 2.65, 8.56], "Cl105": [0.59, 11.64, 5.92]}}, {"charge": "0", "unpaired_electrons": 1, "carriers": "some trapped elsewhere in the film", "lowest_of_the_charges_tried_at_fermi_levels": "above 3.57 eV and below 3.89 eV", "bonds_of_the_added_Cl": "La at 2.83, La at 2.94, La at 3.02, La at 3.08 Å", "shortest_new_or_shortened_unbridged_contacts_between_the_films_cations": ["La31–La34 at 4.24 Å"], "atoms_with_most_spin": [{"atom": "La15", "spin": 0.17, "from_the_added_atom_angstrom": 5.9, "bonds": "O at 2.25, O at 2.28, O at 2.30, O at 2.39, O at 2.56 Å"}, {"atom": "La33", "spin": 0.16, "from_the_added_atom_angstrom": 6.9, "bonds": "O at 2.22, O at 2.35, O at 2.42, O at 2.43, O at 2.47 Å"}, {"atom": "La19", "spin": 0.13, "from_the_added_atom_angstrom": 4.7, "bonds": "O at 2.28, O at 2.36, O at 2.39, O at 2.43, O at 2.52 Å"}], "other_minima": [{"uncorrected_energy_over_this_in_hse06_ev": 0.2, "unpaired_electrons": 1}], "unpaired_electrons_tried_in_either_method": [1], "starts": {"HSE06": 3, "r²SCAN": 23}, "largest_force_ev_per_angstrom": 0.04, "relaxed_positions_of_atoms_that_moved_over_0.15_angstrom": {"La1": [5.33, 6.71, -0.22], "La2": [4.71, 5.42, 4.2], "La3": [11.1, 0.7, 9.49], "La4": [10.49, 9.05, 3.58], "La5": [2.23, 3.1, 6.72], "La6": [8.87, 3.49, 11.29], "La7": [2.57, -0.3, 11.66], "La8": [8.56, 6.28, 1.94], "La9": [11.16, 1.45, 5.48], "La10": [11.54, 10.23, 10.97], "La11": [7.93, 9.47, 0.11], "La13": [5.56, 4.54, 7.76], "La14": [5.64, 11.47, 13.24], "La15": [8.34, -0.24, 11.53], "La16": [6.2, 3.16, 1.69], "La17": [10.88, 3.2, 1.43], "La18": [8.29, 11.39, 5.45], "La19": [4.65, 0.28, 8.23], "La20": [2.85, -0.87, 4.7], "La21": [9.61, 9.46, 8.35], "La22": [5.3, 1.91, 5.06], "La23": [7.97, 6.65, 9.57], "La24": [2.42, 2.13, 2.53], "La26": [2.41, 8.3, 3.59], "La27": [8.44, 12.79, 2.06], "La28": [4.71, 2.63, 10.97], "La29": [0.57, 7.27, 6.77], "La30": [11.27, 6.69, 11.62], "La31": [8.11, 7.56, 5.94], "La32": [1.24, 3.37, 10.19], "La33": [5.85, 9.67, 9.89], "La34": [8.5, 3.64, 4.36], "La35": [12.14, 5.08, 4.49], "La36": [4.88, 8.55, 6.51], "La37": [3.01, 6.25, 9.58], "La38": [1.72, 5.9, 0.83], "La39": [11.71, 12.09, 1.92], "La40": [7.9, 1.99, 7.86], "La41": [2.14, 10.17, 7.72], "La42": [6.02, 9.1, 3.08], "O43": [2.43, 6.02, 3.31], "O44": [10.12, 1.7, 3.39], "O45": [7.13, 1.92, 3.64], "O46": [3.51, 7.46, 0.94], "O47": [4.17, 0.52, 3.42], "O48": [0.25, 7.57, 4.46], "O49": [9.5, 9.51, 6.02], "O50": [9.26, 9.1, -1.84], "O51": [0.79, 5.08, 6.33], "O52": [6.81, 1.02, 1.03], "O54": [2.83, 7.78, 7.79], "O55": [5.74, 2.27, 8.88], "O56": [10.13, 3.49, 6.04], "O57": [3.91, 10.22, 2.36], "O58": [0.77, 1.22, 0.92], "O60": [11.93, 9.15, 8.76], "O61": [6.73, 7.75, 1.34], "O62": [7.35, 8.59, 8.26], "O63": [2.92, 9.73, 5.5], "O64": [6.56, 3.74, 12.07], "O65": [1.25, 2.81, 4.61], "O66": [9.89, 8.31, 1.25], "O67": [3.45, 0.85, 6.37], "O68": [8.55, 3.75, 1.12], "O69": [10.12, 5.05, 3.28], "O70": [8.35, 4.36, 8.96], "O71": [12.92, 11.76, 9.79], "O72": [6.63, 9.57, 5.32], "O73": [3.83, 1.65, 0.38], "O74": [4.26, 10.44, 11.56], "O75": [3.24, 4.34, 11.51], "O76": [0.89, 9.66, 2.18], "O77": [9.62, 13.15, 6.35], "O78": [4.56, 7.77, 4.32], "O79": [6.85, 5.04, 3.19], "O80": [4.4, 10.57, 8.17], "O81": [4.39, 3.4, 3.08], "O82": [8.47, 7.81, 3.76], "O83": [7.19, 10.61, 11.39], "O84": [1.31, 12.8, 2.99], "O85": [9.86, 6.9, 7.7], "O86": [9.44, -0.68, 0.77], "O87": [6.95, 10.93, 1.91], "O88": [8.98, 5.78, 11.59], "O89": [10.07, 11.38, 9.55], "O90": [6.26, 8.55, -1.28], "O91": [1.06, 3.94, 1.89], "O92": [3.19, 4.19, 8.62], "O93": [6.02, 6.46, 6.42], "O94": [0.93, 11.09, -0.45], "O95": [9.77, 11.34, 3.52], "O96": [8.87, 1.51, 9.99], "O97": [11.29, 2.1, 11.41], "O98": [3.12, 1.28, 9.97], "O99": [0.41, 5.39, 9.26], "O100": [11.97, 4.67, 12.6], "O101": [6.45, 0.37, 6.67], "O102": [5.39, 5.99, 9.74], "O103": [4.23, 3.92, 5.94], "O104": [12.02, 2.67, 8.56], "Cl105": [0.56, 11.7, 5.94]}}, {"charge": "−1", "unpaired_electrons": 0, "carriers": "some trapped elsewhere in the film", "lowest_of_the_charges_tried_at_fermi_levels": "above 3.89 eV", "correction_included_in_hse06_ev": -0.04, "bonds_of_the_added_Cl": "La at 2.84, La at 2.94, La at 3.02, La at 3.11 Å", "shortest_new_or_shortened_unbridged_contacts_between_the_films_cations": ["La31–La34 at 4.24 Å"], "trapped_pairs": [{"what": "a pair of electrons", "mainly_on": [{"atom": "La15", "share": 0.17, "from_the_added_atom_angstrom": 5.8, "bonds": "O at 2.27, O at 2.29, O at 2.29, O at 2.40, O at 2.74 Å"}, {"atom": "La33", "share": 0.15, "from_the_added_atom_angstrom": 6.9, "bonds": "O at 2.25, O at 2.39, O at 2.42, O at 2.44, O at 2.50 Å"}]}], "unpaired_electrons_tried_in_either_method": [0, 2], "starts": {"HSE06": 1, "r²SCAN": 31}, "largest_force_ev_per_angstrom": 0.033, "relaxed_positions_of_atoms_that_moved_over_0.15_angstrom": {"La1": [5.33, 6.7, -0.25], "La2": [4.7, 5.41, 4.19], "La3": [11.16, 0.69, 9.56], "La4": [10.47, 9.03, 3.58], "La5": [2.22, 3.08, 6.71], "La6": [8.87, 3.47, 11.29], "La7": [2.57, -0.32, 11.66], "La8": [8.55, 6.27, 1.94], "La9": [11.14, 1.43, 5.44], "La10": [11.53, 10.19, 10.97], "La11": [7.94, 9.47, 0.11], "La13": [5.57, 4.52, 7.74], "La14": [5.64, 11.46, 13.24], "La15": [8.26, -0.28, 11.44], "La16": [6.2, 3.14, 1.68], "La17": [10.89, 3.19, 1.42], "La18": [8.23, 11.39, 5.43], "La19": [4.64, 0.24, 8.24], "La20": [2.85, -0.88, 4.7], "La21": [9.55, 9.5, 8.33], "La22": [5.3, 1.89, 5.05], "La23": [7.99, 6.64, 9.56], "La24": [2.42, 2.12, 2.52], "La26": [2.37, 8.29, 3.61], "La27": [8.44, 12.76, 2.02], "La28": [4.71, 2.59, 10.97], "La29": [0.51, 7.23, 6.79], "La30": [11.27, 6.67, 11.62], "La31": [8.09, 7.53, 5.94], "La32": [1.27, 3.39, 10.18], "La33": [5.85, 9.67, 9.88], "La34": [8.5, 3.62, 4.35], "La35": [12.12, 5.05, 4.5], "La36": [4.86, 8.54, 6.5], "La37": [3.03, 6.26, 9.57], "La38": [1.73, 5.88, 0.83], "La39": [11.7, 12.05, 1.91], "La40": [7.87, 1.91, 7.89], "La41": [2.12, 10.14, 7.7], "La42": [5.99, 9.07, 3.06], "O43": [2.4, 6.01, 3.3], "O44": [10.11, 1.69, 3.36], "O45": [7.12, 1.9, 3.61], "O46": [3.53, 7.44, 0.93], "O47": [4.16, 0.52, 3.42], "O48": [0.23, 7.55, 4.48], "O49": [9.46, 9.49, 6.01], "O50": [9.24, 9.08, -1.86], "O51": [0.78, 5.05, 6.33], "O52": [6.82, 1.01, 0.99], "O54": [2.79, 7.75, 7.75], "O55": [5.69, 2.27, 8.85], "O56": [10.21, 3.54, 5.96], "O57": [3.9, 10.22, 2.35], "O58": [0.77, 1.19, 0.93], "O60": [11.89, 9.15, 8.74], "O61": [6.72, 7.73, 1.33], "O62": [7.32, 8.52, 8.22], "O63": [2.91, 9.74, 5.49], "O64": [6.56, 3.72, 12.05], "O65": [1.26, 2.79, 4.6], "O66": [9.9, 8.27, 1.26], "O67": [3.44, 0.84, 6.36], "O68": [8.55, 3.76, 1.12], "O69": [10.11, 5.04, 3.27], "O70": [8.34, 4.33, 8.96], "O71": [12.93, 11.73, 9.8], "O72": [6.59, 9.55, 5.3], "O73": [3.82, 1.65, 0.39], "O74": [4.26, 10.45, 11.57], "O75": [3.26, 4.32, 11.5], "O76": [0.88, 9.62, 2.17], "O77": [9.56, 13.19, 6.2], "O78": [4.52, 7.75, 4.31], "O79": [6.84, 5.02, 3.2], "O80": [4.36, 10.53, 8.16], "O81": [4.38, 3.4, 3.05], "O82": [8.45, 7.8, 3.75], "O83": [7.17, 10.56, 11.46], "O84": [1.3, 12.77, 2.99], "O85": [9.83, 6.85, 7.67], "O86": [9.44, -0.81, 0.8], "O87": [6.94, 10.92, 1.95], "O88": [9.0, 5.76, 11.61], "O89": [10.09, 11.39, 9.58], "O90": [6.28, 8.52, -1.3], "O91": [1.06, 3.92, 1.89], "O92": [3.17, 4.21, 8.6], "O93": [5.99, 6.43, 6.38], "O94": [0.93, 11.06, -0.46], "O95": [9.79, 11.31, 3.49], "O96": [8.93, 1.51, 9.99], "O97": [11.35, 2.09, 11.43], "O98": [3.09, 1.28, 9.97], "O99": [0.36, 5.39, 9.23], "O100": [11.99, 4.67, 12.59], "O101": [6.39, 0.35, 6.63], "O102": [5.4, 5.95, 9.72], "O103": [4.23, 3.9, 5.92], "O104": [12.02, 2.66, 8.56], "Cl105": [0.53, 11.71, 5.96]}}], "notes_on_the_results": {"caution": ["This cell began to crystallise in the search, at one charge or more, by the strength of its Bragg reflections. So its levels and bonds needn't be an amorphous film's, and its searched states are given no formation energy."]}}